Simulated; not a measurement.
{"material": "amorphous Al₁O₁.₂₉N₀.₁₄ on 4H-SiC", "family": "amorphous insulators on GaN and silicon carbide", "design": {"channel": "4H-SiC", "host": "Al", "guest": "Al", "share": 0.2, "nitrogen": 0.1}, "what": "one cell of amorphous Al₁O₁.₂₉N₀.₁₄", "formula": "Al51N7O66", "method": "Quenched from the melt with the learned potential PET-MAD, which also gave the vibrations, and relaxed with its cell in r²SCAN (our DFT code). The gap with vibrations is from one snapshot, so its difference from the gap at rest is noisy. A gap is at Γ. It passes over one filled level for every 20 anions, and up to as many empty ones that are spread over fewer than ten atoms. Our DFT code is version 0.2.0, and VASP is version 6.6.1, in our patched build r10. PET-MAD gives forces in two ways, as the gradient of its energy and by a quicker direct prediction, which needn't agree with it. This cell was quenched with the gradient, and the glasses in the method's own check against measurements with the direct forces. The optical permittivity is from r²SCAN in VASP.", "check_against_measurements": {"summary": "Barriers for holes were compared with 18 photoemission values from three groups, mostly of simple oxides on GaN. A change of insulator within one group's values was 0.63 eV off, against 1.03 eV for predicting no change, but among the metal oxides alone it was hardly better than predicting no change. Barriers for electrons failed the same check (1.6 eV off, no better than no change), and oxynitrides, the interface's own dipole and the other properties are unchecked.", "properties": {"barrier for holes": {"bar": "missed, with an error in a change of 0.63 eV, where 0.5 was allowed and predicting no change gives 1.03", "least_change_taken_as_resolved": "0.65 eV"}}, "failed": {"barrier for electrons": "an error in a change of 1.63 eV, against a bar of 0.50 and 1.60 for predicting no change"}}, "known_limit": "Against 12 measured cases on GaN and SiC, ten of this method's conduction edges were within about 0.8 eV, as often high as low. MgO's was about 3 eV too low, and that of an oxide of Al and Ti 1.5 eV too high. So a change in the barrier for electrons between insulators was no better than predicting none.", "caveats": ["By our own rule, a cell is partly crystallised if its cations' strongest Bragg peak is over half a perfect crystal's. Glassy ones have 0.15 to 0.4 of it, and some lie between.", "The hybrid's gaps of these glasses can miss those of real films by about 2 eV either way. Silica's is 9.9 eV against a measured 8.9 (Afanas'ev and Stesmans, 2000), and MgO's barriers on GaN are 2.3 eV for holes and 0.1 for electrons, against a measured 1.2 and 2.8 (Supardan and colleagues, 2019)."], "quench_ps": 13.8, "partly_crystallised": false, "density_g_cm3": 2.953, "optical_permittivity_zz": 2.826, "gap_ev": {"r2scan": 4.138, "hse06": 5.105, "dielectric_dependent_pbe0": 6.801, "dielectric_dependent_pbe0_with_vibrations": 6.638}, "cations": {"Al": {"anions_around": 4.353, "median_bond_angstrom": 1.809}}, "largest_force_left_ev_angstrom": 0.061, "structure_from_learned_potential": {"lattice_angstrom": [[11.24, 0.0, 0.0], [0.0, 11.24, 0.0], [0.0, 0.0, 11.24]], "sites_fractional": [["Al", 0.1117, 0.8077, 0.0506], ["Al", 0.6368, 0.7624, 0.0278], ["O", 0.6543, 0.7742, 0.2769], ["Al", 0.3638, 0.1926, 0.1042], ["N", 0.7956, 0.8091, 0.0739], ["O", 0.7787, 0.4177, 0.8218], ["O", 0.3754, 0.6672, 0.8986], ["Al", 0.7341, 0.8873, 0.2087], ["Al", 0.8698, 0.8347, 0.9201], ["O", 0.6584, 0.3954, 0.0585], ["Al", 0.1198, 0.6354, 0.2504], ["O", 0.386, 0.0226, 0.1079], ["Al", 0.1209, 0.827, 0.6613], ["O", 0.2144, 0.1656, 0.1576], ["N", 0.9874, 0.1245, 0.0953], ["O", 0.1439, 0.909, 0.1649], ["Al", 0.0666, 0.4896, 0.0403], ["Al", 0.0081, 0.7011, 0.4475], ["O", 0.4526, 0.9872, 0.5484], ["Al", 0.5351, 0.8912, 0.7893], ["O", 0.0294, 0.5687, 0.3705], ["O", 0.165, 0.5861, 0.9708], ["O", 0.3583, 0.1781, 0.9459], ["O", 0.8725, 0.9648, 0.5712], ["Al", 0.3895, 0.1379, 0.8004], ["Al", 0.7942, 0.4289, 0.9767], ["O", 0.6847, 0.3808, 0.6028], ["O", 0.558, 0.5098, 0.8386], ["Al", 0.2101, 0.6013, 0.8252], ["O", 0.5151, 0.2087, 0.1359], ["O", 0.2628, 0.1462, 0.7078], ["Al", 0.5776, 0.7036, 0.5325], ["Al", 0.8041, 0.8812, 0.4672], ["Al", 0.7872, 0.4354, 0.2932], ["O", 0.9452, 0.3382, 0.6591], ["Al", 0.3375, 0.6423, 0.3837], ["O", 0.6582, 0.8428, 0.5236], ["O", 0.8629, 0.9764, 0.8497], ["Al", 0.8727, 0.2251, 0.1207], ["Al", 0.7359, 0.6693, 0.3441], ["O", 0.8572, 0.7408, 0.4196], ["O", 0.9069, 0.1702, 0.4222], ["O", 0.1053, 0.4745, 0.1961], ["Al", 0.186, 0.0493, 0.6083], ["O", 0.6265, 0.8238, 0.8887], ["Al", 0.4584, 0.6183, 0.761], ["O", 0.2448, 0.1482, 0.4871], ["Al", 0.0979, 0.0575, 0.1813], ["O", 0.7954, 0.9651, 0.3311], ["O", 0.0227, 0.8699, 0.9441], ["N", 0.681, 0.1308, 0.4999], ["O", 0.0486, 0.1426, 0.5817], ["Al", 0.8411, 0.4173, 0.5753], ["Al", 0.6275, 0.3001, 0.1801], ["O", 0.6259, 0.9948, 0.7184], ["Al", 0.3817, 0.8534, 0.5638], ["O", 0.4337, 0.7313, 0.4734], ["O", 0.3268, 0.3492, 0.1732], ["O", 0.1066, 0.0325, 0.34], ["Al", 0.5719, 0.5117, 0.9936], ["Al", 0.4536, 0.9064, 0.1912], ["Al", 0.5449, 0.45, 0.4233], ["O", 0.8902, 0.7068, 0.8335], ["Al", 0.3355, 0.2428, 0.5798], ["O", 0.1608, 0.0535, 0.9448], ["Al", 0.0839, 0.1655, 0.4228], ["Al", 0.3012, 0.0006, 0.9816], ["O", 0.0918, 0.5452, 0.7245], ["O", 0.6405, 0.586, 0.4374], ["O", 0.8532, 0.285, 0.9747], ["O", 0.689, 0.6122, 0.0192], ["O", 0.4471, 0.5417, 0.0772], ["O", 0.1946, 0.7521, 0.7741], ["O", 0.8953, 0.3606, 0.2107], ["N", 0.735, 0.178, 0.1968], ["O", 0.474, 0.2102, 0.685], ["O", 0.4728, 0.3296, 0.5005], ["O", 0.267, 0.8318, 0.9915], ["O", 0.7977, 0.169, 0.7212], ["O", 0.4867, 0.7806, 0.0945], ["Al", 0.172, 0.3179, 0.184], ["Al", 0.6808, 0.5007, 0.7237], ["O", 0.5797, 0.6056, 0.6532], ["Al", 0.9494, 0.6298, 0.7161], ["Al", 0.1969, 0.8991, 0.3163], ["Al", 0.0267, 0.0126, 0.8553], ["O", 0.2373, 0.5847, 0.4893], ["O", 0.4295, 0.5157, 0.3438], ["O", 0.2259, 0.8938, 0.5589], ["Al", 0.8784, 0.2783, 0.808], ["Al", 0.8581, 0.6536, 0.1003], ["O", 0.3216, 0.5401, 0.7256], ["O", 0.0953, 0.9661, 0.72], ["O", 0.3934, 0.9697, 0.8477], ["O", 0.1156, 0.3393, 0.0296], ["O", 0.2083, 0.347, 0.6184], ["O", 0.8702, 0.4207, 0.4238], ["O", 0.0246, 0.6942, 0.1325], ["O", 0.9121, 0.523, 0.0216], ["O", 0.1181, 0.7695, 0.3591], ["Al", 0.0834, 0.1939, 0.9788], ["Al", 0.0053, 0.42, 0.3219], ["O", 0.6389, 0.3882, 0.3086], ["O", 0.1028, 0.2974, 0.3334], ["Al", 0.3659, 0.4958, 0.2013], ["N", 0.2827, 0.6412, 0.2163], ["Al", 0.0861, 0.2594, 0.688], ["O", 0.8277, 0.5572, 0.6451], ["Al", 0.7709, 0.1226, 0.3537], ["Al", 0.3265, 0.809, 0.8366], ["Al", 0.6248, 0.0984, 0.0894], ["Al", 0.7344, 0.0571, 0.8161], ["N", 0.4359, 0.7869, 0.7098], ["O", 0.603, 0.967, 0.1689], ["O", 0.6528, 0.0956, 0.9405], ["O", 0.3506, 0.8841, 0.3065], ["O", 0.8049, 0.5802, 0.2373], ["Al", 0.2129, 0.5043, 0.6167], ["N", 0.0243, 0.1969, 0.8271], ["Al", 0.3624, 0.686, 0.0613], ["O", 0.0157, 0.7291, 0.6012], ["Al", 0.8684, 0.1186, 0.575], ["Al", 0.5922, 0.25, 0.5796], ["Al", 0.604, 0.996, 0.5603]]}, "structure_after_r2scan": {"lattice_angstrom": [[11.001, -0.038, 0.368], [-0.038, 11.585, 0.127], [0.368, 0.127, 11.176]], "sites_fractional": [["Al", 0.1026, 0.8252, 0.0535], ["Al", 0.6443, 0.7441, 0.0264], ["O", 0.644, 0.7676, 0.3005], ["Al", 0.3727, 0.169, 0.0939], ["N", 0.7931, 0.795, 0.0826], ["O", 0.7734, 0.4211, 0.8251], ["O", 0.3704, 0.6688, 0.8988], ["Al", 0.7268, 0.8736, 0.218], ["Al", 0.8553, 0.8368, 0.9152], ["O", 0.6474, 0.3902, 0.0577], ["Al", 0.1206, 0.6344, 0.2483], ["O", 0.3831, 0.0078, 0.0981], ["Al", 0.1235, 0.8305, 0.6513], ["O", 0.2239, 0.168, 0.1595], ["N", 0.9892, 0.1395, 0.1064], ["O", 0.1384, 0.92, 0.1671], ["Al", 0.0696, 0.4788, 0.0363], ["Al", 0.0019, 0.6949, 0.4513], ["O", 0.4522, 0.9901, 0.5359], ["Al", 0.555, 0.8832, 0.8005], ["O", 0.0265, 0.5683, 0.371], ["O", 0.166, 0.5806, 0.9693], ["O", 0.364, 0.1625, 0.9376], ["O", 0.8706, 0.9666, 0.5669], ["Al", 0.3907, 0.1226, 0.7904], ["Al", 0.792, 0.4459, 0.9791], ["O", 0.69, 0.3758, 0.6138], ["O", 0.5495, 0.5037, 0.8327], ["Al", 0.2048, 0.6097, 0.822], ["O", 0.515, 0.1923, 0.1412], ["O", 0.2651, 0.1381, 0.7001], ["Al", 0.5421, 0.7416, 0.5796], ["Al", 0.8018, 0.8804, 0.4705], ["Al", 0.7727, 0.4467, 0.3153], ["O", 0.9538, 0.3458, 0.6688], ["Al", 0.3383, 0.6397, 0.391], ["O", 0.6515, 0.8536, 0.5371], ["O", 0.862, 0.9773, 0.8434], ["Al", 0.8744, 0.2422, 0.1274], ["Al", 0.7343, 0.6643, 0.3557], ["O", 0.851, 0.7403, 0.4286], ["O", 0.9112, 0.1654, 0.4159], ["O", 0.1056, 0.4773, 0.1904], ["Al", 0.1837, 0.0538, 0.599], ["O", 0.6594, 0.8308, 0.8957], ["Al", 0.4584, 0.6115, 0.7638], ["O", 0.2486, 0.1573, 0.48], ["Al", 0.0986, 0.0674, 0.1836], ["O", 0.7909, 0.9602, 0.3299], ["O", 0.0115, 0.8758, 0.9468], ["N", 0.686, 0.1325, 0.5032], ["O", 0.0448, 0.1469, 0.5814], ["Al", 0.8495, 0.4168, 0.5828], ["Al", 0.6223, 0.2921, 0.1805], ["O", 0.6241, 0.001, 0.7251], ["Al", 0.3708, 0.8902, 0.4675], ["O", 0.4229, 0.7439, 0.4734], ["O", 0.3352, 0.3574, 0.1829], ["O", 0.1063, 0.0396, 0.3425], ["Al", 0.5645, 0.4991, 0.9872], ["Al", 0.4526, 0.9, 0.18], ["Al", 0.5429, 0.4445, 0.4207], ["O", 0.8889, 0.7135, 0.8322], ["Al", 0.3389, 0.2426, 0.5776], ["O", 0.1571, 0.0526, 0.9449], ["Al", 0.084, 0.1724, 0.4195], ["Al", 0.2963, 0.9918, 0.9749], ["O", 0.0877, 0.5504, 0.7299], ["O", 0.6712, 0.539, 0.422], ["O", 0.8621, 0.3061, 0.9808], ["O", 0.6837, 0.5984, 0.0012], ["O", 0.4416, 0.5443, 0.074], ["O", 0.2038, 0.7567, 0.7598], ["O", 0.8836, 0.3704, 0.2176], ["N", 0.7345, 0.1749, 0.199], ["O", 0.4798, 0.2011, 0.6817], ["O", 0.4739, 0.3287, 0.507], ["O", 0.2594, 0.8324, 0.9868], ["O", 0.7993, 0.1746, 0.7212], ["O", 0.4869, 0.7758, 0.0895], ["Al", 0.1827, 0.3185, 0.1807], ["Al", 0.6776, 0.4987, 0.7177], ["O", 0.5759, 0.5996, 0.635], ["Al", 0.9465, 0.6319, 0.7179], ["Al", 0.1763, 0.9033, 0.3209], ["Al", 0.0251, 0.0141, 0.8529], ["O", 0.2322, 0.5785, 0.4943], ["O", 0.4346, 0.5215, 0.3482], ["O", 0.2152, 0.9069, 0.5281], ["Al", 0.8746, 0.2831, 0.8145], ["Al", 0.878, 0.6566, 0.1086], ["O", 0.3202, 0.5432, 0.7252], ["O", 0.1, 0.9644, 0.7153], ["O", 0.3957, 0.961, 0.8404], ["O", 0.1269, 0.3354, 0.0265], ["O", 0.2137, 0.3449, 0.6271], ["O", 0.8749, 0.4107, 0.4303], ["O", 0.0322, 0.7046, 0.1365], ["O", 0.9178, 0.5301, 0.0222], ["O", 0.1109, 0.769, 0.3571], ["Al", 0.0826, 0.1954, 0.9759], ["Al", 0.0016, 0.4213, 0.3187], ["O", 0.6307, 0.3705, 0.3079], ["O", 0.103, 0.3023, 0.3296], ["Al", 0.3678, 0.4988, 0.2095], ["N", 0.2877, 0.644, 0.2246], ["Al", 0.0843, 0.2558, 0.6883], ["O", 0.8316, 0.5563, 0.6444], ["Al", 0.7752, 0.1179, 0.3505], ["Al", 0.3327, 0.8069, 0.8293], ["Al", 0.6367, 0.0922, 0.0994], ["Al", 0.7364, 0.0615, 0.8158], ["N", 0.4684, 0.7775, 0.7246], ["O", 0.6021, 0.9596, 0.1749], ["O", 0.6599, 0.0949, 0.9482], ["O", 0.3443, 0.897, 0.3114], ["O", 0.8113, 0.586, 0.2405], ["Al", 0.2116, 0.499, 0.6246], ["N", 0.0197, 0.1912, 0.8294], ["Al", 0.3592, 0.6796, 0.0608], ["O", 0.0178, 0.7309, 0.6012], ["Al", 0.8623, 0.1167, 0.5703], ["Al", 0.6004, 0.2525, 0.5805], ["Al", 0.602, 0.0041, 0.5673]]}, "run_times": ["r²SCAN and HSE06 on the channel's crystal in our DFT code (8 atoms): 8 s on 16 vCPUs (Intel Xeon).", "melt and quench of the insulator on the channel with PET-MAD, 10 runs (296 atoms): 964 to 4,364 s each on 16 vCPUs (AMD EPYC, Intel Xeon).", "r²SCAN relaxation of the stack in our DFT code, 10 runs (392 atoms): 112 to 339 s each on 16 vCPUs (AMD EPYC, Intel Xeon).", "melt, quench and vibrations of the glass with PET-MAD, on its energy's gradient, 6 runs (124 atoms): 2,167 to 2,810 s each on 4 vCPUs (Intel Xeon).", "r²SCAN relaxation of the glass in our DFT code, 6 runs (124 atoms): 77 to 310 s each on 16 vCPUs (AMD EPYC).", "levels of the glass in our DFT code, once with HSE06 and twice with dielectric-dependent PBE0, 6 runs (124 atoms): 127 to 286 s each on 16 vCPUs (AMD EPYC, Intel Xeon)."]}